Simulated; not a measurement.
{"formula": "ZnSb2F8", "space_group": "C2/m", "property": "electric field gradients and quadrupole couplings", "method": {"name": "r²SCAN+rVV10", "program": "dft", "known_error": "In our tests on 74 crystals, 83 quadrupole couplings of various elements lay typically 10% from the measured ones, and within 25% four times in five, though small ones can be far off."}, "notes": ["The gradients are for atoms at rest. Vzz is the tensor's principal value of largest size. A coupling is the size of eQVzz/h, for the isotope's tabulated quadrupole moment Q (Stone, IAEA, INDC(NDS)-0833, 2021). A site's number counts its element's sites in the structure's order.", "Spin–orbit coupling is left out, which can move the gradients at and beside Sb. In our tests it moved some heavy elements' by next to nothing, and Bi's in Bi₂Se₃ by over half.", "The remaining notes are on the crystal's structure and ground state.", "The gap of a halide in r²SCAN+rVV10 is typically 25 to 35% too narrow, by our tests."], "structure": {"cell": {"a": 9.212, "b": 6.92, "c": 5.092, "beta": 107.15}, "sites": [["Zn", "2a", 0, 0, 0], ["Sb", "4i", 0.337, 0, 0.688], ["F", "4i", 0.1293, 0, 0.7305], ["F", "4i", 0.3919, 0, 0.0964], ["F", "8j", 0.142, 0.1985, 0.229]], "relaxed_in": "r²SCAN+rVV10", "starting_structure": "a calculated one from the Alexandria database"}, "values": {"sites": {"Zn": {"Vzz_1e21_V_per_m2": 2.23, "asymmetry": 0.37, "isotope": "67Zn", "quadrupole_coupling_size_MHz": 6.57, "highest_NQR_line_MHz": 1.92}, "Sb": {"Vzz_1e21_V_per_m2": -29.8, "asymmetry": 0.16, "Vzz_axis": "at 28° to its shortest bond (to F)", "isotope": "121Sb", "quadrupole_coupling_size_MHz": 392, "highest_NQR_line_MHz": 117}, "F1": {"Vzz_1e21_V_per_m2": 13.8, "asymmetry": 0.04}, "F2": {"Vzz_1e21_V_per_m2": 11.7, "asymmetry": 0.31}, "F3": {"Vzz_1e21_V_per_m2": 10.1, "asymmetry": 0.44}}}, "ground_state": {"method": "r²SCAN+rVV10", "program": "dft", "energy_above_hull_meV_per_atom": 24, "magnetic_order": "none"}, "notes_on_the_results": {"notes": ["By Löwdin's projections, Sb's p orbital along the axis of Vzz holds 0.62 electrons, and the two across it 0.42 each on average. These counts move charge from anions to cations, so they compare only between sites with like neighbours, and to about 0.03 electron. In our tests such counts followed large changes of a gradient, but not always those of about 10%."]}, "run_times": {"this_property": ["r²SCAN+rVV10 single point with electric field gradients (11 atoms, 256 k-points): 6 s on 16 vCPUs (AMD EPYC).", "r²SCAN+rVV10 single point (11 atoms, 256 k-points): 11 s on 16 vCPUs (AMD EPYC).", "Together these used 4.5 vCPU-minutes."]}}